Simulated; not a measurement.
{"material": "amorphous SiO₂/largely crystalline HfO₂ with an oxide layer of 75% Nd and 25% Mo", "family": "dipole layers between amorphous silica and largely crystalline hafnia", "design": {"dopant": "Nd", "codopant": "Mo", "share": 25}, "added_cations_1e14_per_cm2": {"Mo": 1.81, "Nd": 5.44}, "method": "Learned potentials made this structure. NEP89 quenched the two films, and PET-MAD relaxed them, and then, with every mass set to 25 u, melted the middle of the stack at 5000 K, held it at 3200 K for 4.5 ps, cooled it to 1400 K in 9 ps and then to 100 K, and relaxed it. r²SCAN in our DFT code at 500 eV (PAW, Γ point, dipole correction) then relaxed it for up to 12 steps, towards 0.12 eV/Å. Atoms tagged 0 stayed where the potentials put them, and those tagged 2 moved as one body. The undoped stacks' and crystalline oxides' values were calculated beforehand in our DFT code, with the same PAW files. A threshold shift is the vacuum step of a blank, which is the same stack with a layer of HfO₂, less this stack's. The learned potential is poor for open 4f shells, so it melted La in place of Nd, and only the DFT relaxation tells the two apart. There Nd is trivalent, with its 4f electrons held in the core, so their levels are left out of the gap.", "check_against_measurements": "This method missed its check: for six elements, differences between mean shifts were 0.32 V off, where 0.25 was allowed and predicting no change gives 0.44. That supports a large change's direction, and not its size. The other quantities are unchecked. No measured shift was compared for Mo. No measured shift was compared for Nd.", "limits": "There is no silicon channel, gate metal or fixed charge, and the layer was put at the interface by hand. The potentials have no explicit long-range electrostatics. PET-MAD's energies favour large dipoles more than r²SCAN's do, so it probably exaggerates differences between layers. The slab's free faces can set its gap. The melt's height is fixed by an assumed volume for each oxide, which the added thickness mostly repeats.", "note": "This is one small glass. Its step scatters from glass to glass by 0.6 to 1.2 V, depending on the layer, so only the mean of many is a prediction. A state's shares are as our DFT code divides it among the atoms, and another division would give other shares.", "caution": "Some of these results are doubtful; see the notes after them.", "zero_of_the_shifts": "The blank only adds HfO₂ to HfO₂, which should shift nothing, yet its vacuum step lies 0.26 ± 0.05 V from that of the stack with no layer, for an unknown cause. So the zero of these shifts is unsure by about that much, and those from the blank were mostly more negative than the measured ones.", "threshold_shift_of_all_cells_V": {"mean": -0.444, "standard_error": 0.076, "cells": 126, "mean_from_the_stack_with_no_layer": -0.181}, "r2SCAN": {"vacuum_step_hafnia_less_silica_eV": -0.962, "slab_gap_eV": 2.139, "highest_filled_state_shares": {"O": 0.95, "Si": 0.0, "Hf": 0.05, "Nd": 0.0, "Mo": 0.0}, "lowest_empty_state_shares": {"O": 0.38, "Si": 0.0, "Hf": 0.05, "Nd": 0.01, "Mo": 0.56}, "threshold_shift_V": -0.128, "largest_force_left_eV_per_angstrom": 0.097, "dopants": {"Mo": {"effective_coordination_number": 4.69, "oxygen_bond_angstrom": 1.829, "share_of_its_oxygens_on_Si": 0.0, "share_of_its_oxygens_on_Hf": 0.7}, "Nd": {"effective_coordination_number": 6.15, "oxygen_bond_angstrom": 2.422, "share_of_its_oxygens_on_Si": 0.31, "share_of_its_oxygens_on_Hf": 0.71}}, "Si_O_Si_bridges": 43, "oxygens_on_one_Si": 10, "O_O_bonds": 0}, "structure_from_the_learned_potentials": {"cell_angstrom": [10.5, 10.5, 30.0], "elements": "O O O Si O O Si Si O O O O O O Si O O Si Si O O O Si O O Si Si Si Si O O O Si Si O O O O O O O O O Si O Si O O O O O O Si Si Si O Si O Si O Si O O Si O Si Si O O O O O O O Hf Hf O O O Hf O O O Hf O Hf Hf O O O O Hf O Hf O O Hf O Hf O Hf O O Hf O Hf O O O O O O Hf O O O O Hf Hf Hf O O O O O Hf O Hf O O O Hf Hf Hf O O Hf O Hf O O O O O O O O O Nd O O Nd O O Nd O Mo Nd Mo O Nd O Nd O O O O", "tags": "01010100010011000111100111110000001010000111001100110011100000001111001121211112211112222111111121111222212212222111221122211112121121122122112111111111111111111111111", "positions_angstrom": [[1.491, 1.993, 8.931], [2.055, 4.216, 10.462], [9.067, 2.102, 5.426], [6.756, 4.176, 13.213], [9.126, 8.83, 7.583], [3.359, 6.792, 12.801], [10.117, 4.784, 8.307], [3.852, 3.66, 6.594], [1.049, 8.034, 7.65], [5.322, 8.037, 10.308], [8.272, 7.332, 5.583], [5.706, 0.946, 8.152], [7.804, 1.458, 10.314], [0.303, 10.168, 8.944], [5.2, 6.271, 7.209], [8.322, 10.027, 5.388], [3.523, 3.583, 8.155], [0.925, 0.808, 9.831], [1.619, 3.957, 12.039], [0.826, 8.015, 12.186], [5.391, 3.405, 12.82], [2.605, 4.09, 5.682], [10.39, 8.672, 8.586], [2.164, 0.227, 10.716], [7.873, 4.446, 11.99], [8.805, 0.67, 11.406], [5.989, 9.446, 10.686], [9.283, 5.08, 11.467], [1.323, 4.971, 6.057], [8.034, 4.657, 5.779], [4.728, 7.453, 6.203], [4.507, 6.543, 8.656], [7.152, 0.854, 8.904], [3.943, 8.838, 6.499], [2.757, 7.849, 10.424], [4.949, 4.838, 6.505], [9.735, 4.782, 9.905], [9.481, 3.463, 7.603], [6.614, 1.457, 5.707], [8.233, 0.871, 7.685], [0.058, 4.29, 5.317], [7.076, 9.809, 9.524], [4.015, 0.944, 12.557], [3.998, 7.901, 9.363], [1.112, 4.947, 7.685], [1.286, 8.006, 6.037], [10.292, 1.242, 10.908], [3.77, 2.292, 10.29], [4.82, 10.1, 6.072], [6.773, 6.34, 7.47], [0.1, 4.523, 12.31], [10.161, 7.735, 9.833], [9.26, 3.594, 5.986], [5.319, 1.043, 6.562], [2.672, 3.089, 9.418], [2.86, 9.257, 12.876], [3.671, 0.857, 10.993], [9.29, 6.03, 7.668], [9.034, 8.709, 5.959], [0.013, 8.662, 5.309], [8.076, 6.075, 6.586], [2.578, 8.879, 5.649], [1.52, 6.485, 5.56], [8.101, 0.973, 6.062], [6.402, 9.585, 12.217], [2.499, 7.928, 12.046], [9.897, 8.013, 11.39], [9.101, 6.675, 11.828], [3.565, 8.89, 8.078], [4.25, 2.17, 6.166], [4.725, 10.41, 10.315], [8.747, 1.124, 12.932], [6.94, 5.539, 23.984], [2.547, 4.447, 13.346], [4.228, 5.776, 24.084], [4.323, 10.282, 20.08], [0.584, 2.098, 19.297], [1.454, 7.261, 20.726], [6.836, 9.969, 15.725], [4.345, 1.874, 24.124], [8.252, 0.425, 24.126], [5.725, 5.437, 17.406], [4.994, 0.903, 18.334], [8.876, 6.634, 20.233], [6.594, 2.68, 17.145], [7.01, 7.467, 23.298], [1.446, 3.732, 22.515], [5.306, 7.489, 24.517], [0.026, 3.657, 24.104], [8.384, 2.381, 19.012], [3.162, 1.276, 20.476], [1.335, 0.589, 16.368], [7.838, 7.574, 16.83], [2.513, 2.653, 19.216], [8.316, 1.53, 21.799], [6.463, 3.908, 20.501], [9.602, 9.247, 23.919], [2.99, 9.079, 19.009], [5.374, 5.388, 19.255], [7.807, 9.986, 18.345], [4.665, 2.326, 16.727], [8.068, 8.225, 24.691], [8.355, 6.349, 22.153], [9.218, 5.276, 23.678], [5.735, 2.123, 22.691], [3.72, 2.595, 13.683], [2.759, 2.283, 23.042], [4.938, 5.563, 22.269], [2.228, 4.192, 20.628], [2.374, 5.189, 23.521], [3.023, 0.166, 24.284], [8.527, 9.18, 22.209], [6.43, 4.045, 22.536], [10.414, 0.004, 15.065], [3.462, 9.707, 21.91], [9.618, 4.601, 16.616], [10.301, 6.936, 24.164], [4.218, 9.103, 23.754], [3.352, 7.804, 17.03], [6.362, 2.223, 19.224], [4.675, 3.824, 24.599], [5.536, 0.184, 24.244], [8.063, 3.463, 23.582], [1.075, 10.038, 20.634], [9.775, 8.317, 19.632], [9.943, 3.415, 18.258], [4.014, 3.861, 15.398], [9.429, 1.968, 23.461], [10.003, 5.237, 19.393], [0.25, 0.519, 24.071], [4.543, 3.434, 18.826], [4.082, 5.906, 14.43], [6.872, 0.283, 22.618], [1.714, 5.758, 19.369], [2.059, 1.722, 14.784], [2.921, 7.517, 23.98], [1.732, 0.387, 22.55], [7.069, 6.514, 19.599], [1.338, 6.994, 22.772], [5.843, 8.938, 22.351], [0.419, 1.958, 21.975], [0.115, 5.321, 22.122], [0.88, 8.963, 22.887], [2.703, 1.886, 17.342], [4.821, 1.35, 15.019], [3.614, 6.305, 18.943], [7.614, 3.449, 14.403], [0.53, 10.013, 18.054], [1.316, 4.186, 15.694], [5.283, 8.548, 17.885], [4.683, 7.596, 15.373], [8.412, 1.39, 15.24], [1.534, 4.223, 18.016], [6.161, 5.543, 13.978], [7.455, 5.207, 16.102], [1.398, 7.352, 18.049], [1.11, 8.839, 19.271], [9.36, 0.475, 20.106], [6.904, 8.988, 17.232], [10.367, 2.131, 16.651], [0.985, 0.289, 13.085], [2.639, 9.455, 16.219], [4.925, 9.644, 14.01], [6.193, 0.558, 20.534], [2.625, 6.201, 15.849], [1.858, 2.392, 12.308], [9.234, 9.51, 11.53]]}, "structure_after_r2SCAN": {"cell_angstrom": [10.5, 10.5, 30.0], "elements": "O O O Si O O Si Si O O O O O O Si O O Si Si O O O Si O O Si Si Si Si O O O Si Si O O O O O O O O O Si O Si O O O O O O Si Si Si O Si O Si O Si O O Si O Si Si O O O O O O O Hf Hf O O O Hf O O O Hf O Hf Hf O O O O Hf O Hf O O Hf O Hf O Hf O O Hf O Hf O O O O O O Hf O O O O Hf Hf Hf O O O O O Hf O Hf O O O Hf Hf Hf O O Hf O Hf O O O O O O O O O Nd O O Nd O O Nd O Mo Nd Mo O Nd O Nd O O O O", "tags": "01010100010011000111100111110000001010000111001100110011100000001111001121211112211112222111111121111222212212222111221122211112121121122122112111111111111111111111111", "positions_angstrom": [[1.491, 1.993, 8.931], [2.084, 4.284, 10.386], [9.067, 2.102, 5.426], [6.861, 4.288, 13.108], [9.126, 8.83, 7.583], [3.358, 6.892, 12.726], [10.117, 4.784, 8.307], [3.852, 3.66, 6.594], [1.049, 8.034, 7.65], [5.338, 8.022, 10.302], [8.272, 7.332, 5.583], [5.706, 0.946, 8.152], [7.792, 1.465, 10.315], [0.303, 10.174, 8.927], [5.2, 6.271, 7.209], [8.322, 10.027, 5.388], [3.523, 3.583, 8.155], [0.922, 0.807, 9.822], [1.656, 4.024, 11.959], [0.838, 8.179, 12.179], [5.527, 3.488, 12.7], [2.605, 4.09, 5.682], [10.39, 8.672, 8.586], [2.17, 0.231, 10.696], [7.936, 4.497, 11.859], [8.799, 0.719, 11.432], [5.987, 9.441, 10.672], [9.347, 5.154, 11.438], [1.323, 4.971, 6.057], [8.034, 4.657, 5.779], [4.728, 7.453, 6.203], [4.507, 6.543, 8.656], [7.152, 0.854, 8.904], [3.943, 8.838, 6.499], [2.754, 7.94, 10.41], [4.949, 4.838, 6.505], [9.79, 4.83, 9.896], [9.481, 3.463, 7.603], [6.614, 1.457, 5.707], [8.233, 0.871, 7.685], [0.058, 4.29, 5.317], [7.076, 9.806, 9.511], [4.067, 1.012, 12.481], [4.005, 7.909, 9.362], [1.112, 4.947, 7.685], [1.286, 8.006, 6.037], [10.302, 1.234, 10.913], [3.783, 2.295, 10.244], [4.82, 10.1, 6.072], [6.773, 6.34, 7.47], [0.158, 4.605, 12.284], [10.152, 7.772, 9.858], [9.26, 3.594, 5.986], [5.319, 1.043, 6.562], [2.666, 3.097, 9.403], [2.886, 9.372, 12.887], [3.682, 0.857, 10.936], [9.29, 6.03, 7.668], [9.034, 8.709, 5.959], [0.013, 8.662, 5.309], [8.076, 6.075, 6.586], [2.578, 8.879, 5.649], [1.52, 6.485, 5.56], [8.101, 0.973, 6.062], [6.371, 9.623, 12.202], [2.51, 8.063, 12.034], [9.9, 8.098, 11.409], [9.161, 6.734, 11.886], [3.565, 8.89, 8.078], [4.25, 2.17, 6.166], [4.71, 10.378, 10.265], [8.777, 1.224, 12.938], [7.251, 5.917, 23.749], [2.629, 4.519, 13.212], [4.539, 6.154, 23.849], [4.585, 10.586, 19.898], [0.818, 2.407, 19.082], [1.792, 7.581, 20.477], [7.022, 10.227, 15.514], [4.656, 2.252, 23.889], [8.563, 0.803, 23.891], [6.34, 5.456, 17.18], [5.108, 1.165, 18.198], [9.143, 6.955, 19.999], [6.85, 2.558, 16.911], [7.32, 7.845, 23.063], [1.757, 4.11, 22.28], [5.617, 7.867, 24.282], [0.337, 4.035, 23.868], [8.642, 2.694, 18.8], [3.371, 1.57, 20.319], [1.528, 0.803, 16.222], [8.155, 7.906, 16.616], [2.757, 2.93, 19.018], [8.635, 1.888, 21.558], [6.739, 4.235, 20.247], [9.913, 9.625, 23.684], [3.247, 9.374, 18.832], [5.732, 5.653, 18.955], [8.067, 10.343, 18.132], [4.886, 2.575, 16.548], [8.379, 8.603, 24.456], [8.666, 6.727, 21.918], [9.529, 5.654, 23.443], [6.046, 2.501, 22.456], [3.842, 2.714, 13.523], [3.07, 2.661, 22.807], [5.249, 5.942, 22.034], [2.534, 4.521, 20.375], [2.685, 5.567, 23.286], [3.334, 0.544, 24.048], [8.838, 9.558, 21.974], [6.741, 4.423, 22.301], [10.555, 0.203, 15.026], [3.723, 10.002, 21.696], [9.847, 4.87, 16.352], [10.612, 7.314, 23.929], [4.528, 9.481, 23.518], [3.57, 8.026, 16.83], [6.621, 2.478, 18.996], [4.986, 4.202, 24.363], [5.847, 0.562, 24.009], [8.374, 3.842, 23.347], [1.323, 10.383, 20.428], [10.047, 8.63, 19.46], [10.173, 3.748, 18.055], [4.154, 4.049, 15.217], [9.74, 2.346, 23.226], [10.28, 5.573, 19.152], [0.561, 0.897, 23.836], [4.826, 3.69, 18.56], [4.224, 6.063, 14.296], [7.183, 0.662, 22.383], [2.006, 6.066, 19.094], [2.165, 1.905, 14.598], [3.232, 7.895, 23.744], [2.042, 0.765, 22.315], [7.319, 6.887, 19.388], [1.649, 7.372, 22.537], [6.154, 9.316, 22.116], [0.73, 2.348, 21.748], [0.416, 5.696, 21.879], [1.191, 9.341, 22.652], [2.89, 2.201, 17.111], [4.906, 1.526, 14.876], [3.937, 6.545, 18.566], [7.762, 3.684, 14.329], [0.739, 10.315, 17.891], [1.576, 4.246, 15.543], [5.561, 8.79, 17.629], [4.885, 7.762, 15.182], [8.568, 1.677, 15.233], [1.775, 4.506, 17.812], [6.299, 5.703, 13.785], [7.875, 5.721, 15.669], [1.648, 7.675, 17.834], [1.383, 9.151, 19.104], [9.654, 0.808, 19.863], [7.177, 9.295, 17.035], [10.6, 2.43, 16.459], [1.046, 0.433, 13.021], [2.912, 9.722, 16.013], [4.959, 9.855, 13.998], [6.46, 0.893, 20.325], [2.827, 6.385, 15.718], [1.869, 2.454, 12.159], [9.177, 9.554, 11.547]]}, "notes_on_the_results": {"known_limit": "Where our DFT code holds a lanthanide's 4f shell in the core, it uses pslibrary's PAW files with an added f projector. That projector was set by agreement with VASP, so a repeat in VASP isn't wholly independent. "}, "run_times": ["melt and quench of 2 cells with the learned potential PET-MAD, 64 runs (167 atoms): 3,159 to 6,174 s each on 4 vCPUs (AMD EPYC).", "r²SCAN relaxation in our DFT code, 128 runs (167 atoms): 173 to 892 s each on 16 vCPUs (AMD EPYC, Intel Xeon).", "HSE06 single point in our DFT code, 4 runs (167 atoms): 528 to 905 s each on 16 vCPUs (AMD EPYC)."]}